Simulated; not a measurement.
{"formula": "KMgVBr6", "space_group": "C2/c", "property": "orbital make-up of the electronic states", "method": {"name": "r²SCAN+U+rVV10 (U = 1 eV on V), with Löwdin's projections of the states", "program": "our DFT code", "known_error": "In our tests on eleven compounds of Cr to Ni, VASP's U, which acts on other orbitals than our DFT code's, gave the d states 1 to 9 points more of the valence edge, in one made the lowest empty state another band's, and moved the d states' centre up by up to 0.4 eV and the anion's p down by up to 0.6 in the five where those were compared, while another choice of orbitals often changes a share by 10 to 60% of itself."}, "notes": ["Our DFT code projects the states on free atoms' orbitals, made orthogonal by Löwdin's method, and our own script averages over energy, so counts and shares are approximate.", "A shell's centre is the mean energy of the middle 80% of its filled states, over all its element's atoms, and its marks are the means around their 10% and 90% points. Its count includes its share of the bonds, so a formally empty shell has one too.", "Energies are from the valence-band top, and states are counted down to −17 eV. A shell may have gaps between its marks, so its centre is a mean and needn't be a level. Weight in a distant band can pull a mark far out, and the centre too.", "The U lowers the filled states of the shell that it acts on and raises the empty ones, so these figures depend on its size.", "The shares of the highest filled and the lowest empty state are means over any states that are degenerate with them. Those within 0.3 eV can differ, since a flatter band nearby can outweigh that state.", "The rest of the states lies in shells that aren't named, such as most elements' outer s, or in no orbital, as between the atoms. Most metals' empty p shells aren't projected on, so their neighbours' counts and shares take in part of that weight.", "These states are calculated without spin–orbit coupling, which would split Br 4p.", "The remaining notes are on the crystal's structure and ground state.", "In our tests on five chlorides and bromides, the gap in r²SCAN with a U was up to 1.5 eV too narrow.", "r²SCAN+U+rVV10 can choose the wrong magnetic order, or give one to a crystal that really has none.", "With a U, an order of the d orbitals can distort a crystal far more than it really does."], "caution": "The crystal's structure or ground state is in some doubt; see the notes after the results.", "values": {"filled_shells": {"K 3p": {"electrons_per_atom": 6.0, "centre_eV": -12.24, "lower_mark_eV": -12.3, "upper_mark_eV": -12.2}, "V 3d": {"electrons_per_atom": 3.4, "centre_eV": -1.61, "lower_mark_eV": -3.6, "upper_mark_eV": -0.1}, "Br 4p": {"electrons_per_atom": 5.6, "centre_eV": -1.82, "lower_mark_eV": -3.3, "upper_mark_eV": -0.6}}, "shares_within_0.3_eV_of_the_valence_band_top_percent": {"V 3d": 53, "Br 4p": 46, "the rest": 1}, "shares_within_0.3_eV_of_the_conduction_band_bottom_percent": {"V 3d": 85, "Br 4p": 13, "the rest": 2}, "shares_of_the_highest_filled_state_percent": {"Br 4p": 54, "V 3d": 46, "the rest": 1}, "shares_of_the_lowest_empty_state_percent": {"V 3d": 88, "Br 4p": 10, "the rest": 3}, "other_spins_edge_below_the_valence_band_top_eV": 0.46, "other_spins_edge_above_the_conduction_band_bottom_eV": 1.25, "top_and_bottom_have_opposite_spins": false}, "structure": {"cell": {"a": 6.745, "b": 11.691, "c": 14.035, "beta": 90.44}, "sites": [["K", "4a", 0, 0, 0], ["Mg", "4e", 0, 0.3335, 0.25], ["V", "4e", 0, 0.6679, 0.25], ["Br", "8f", 0.1254, 0.4944, 0.8575], ["Br", "8f", 0.1766, 0.1882, 0.8564], ["Br", "8f", 0.1924, 0.1812, 0.3558]], "relaxed_in": "r²SCAN+U+rVV10 (U = 1 eV on V)", "starting_structure": "a calculated one from the Alexandria database"}, "ground_state": {"method": "r²SCAN+U+rVV10", "program": "our DFT code", "energy_above_hull_meV_per_atom": 27, "magnetic_order": "ferromagnetic", "kind_of_order_is_decided_in_this_method": false}, "notes_on_the_results": {"notes": ["The highest energy at which K 3p holds most of the states is −12.18 eV, and the next band begins 8.10 eV above that.", "The remaining notes are on the crystal's structure and ground state.", "The crystal's relaxation began in space group P-31c with 18 atoms in the primitive cell, and didn't keep that symmetry.", "The magnetic order is undecided, since the lowest states are too close to rank with confidence.", "The electrons with a U may settle in several states, and this is the lowest that a search found in this cell."]}, "run_times": {"this_property": ["Our DFT code, r²SCAN+U+rVV10 single point with density of states (18 atoms, 75 k-points, 400-point k-mesh for the density of states, spin-polarised): 2.6 min on 16 vCPUs (Intel Xeon)."]}}